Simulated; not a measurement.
{"formula": "MnPdAu", "space_group": "Cm", "property": "magnetocrystalline anisotropy and orbital moments", "method": {"name": "r²SCAN with spin–orbit coupling, in the projected form, by second variation, summed by tetrahedra", "program": "dft", "known_error": "On 20 ferromagnetic metals in our tests, given their measured structures and orders, it had the measured easy direction for 16 and the anisotropy constant within a factor of two for 10, but another order can reverse its sign. r²SCAN has no unique form for spins that can tilt. On 60 random magnets with small cells, in the DFT code but with smearing, older PAW data and coarser k-meshes, the spin–orbit part in its multicollinear form, which we trust less, differed from the projected form's by a median of 21%, and had the other sign for 6. In the projected form, second variation came within 10% of self-consistent runs for 56 of the 58 of those that had both."}, "notes": ["These values belong to the calculated collinear order, which may well not be the real one, and another order would have others.", "In the calculated order, spins are opposed in all of the Mn–Mn pairs at 2.92 Å and in none at 3.71 Å. The real crystal's pattern can be another.", "With so heavy an element, second variation can be a third off a self-consistent result.", "The remaining notes are on the crystal's structure and ground state.", "r²SCAN can give a metal moments that are too large, or that the real one lacks, and can choose the wrong order.", "r²SCAN's large moments on Mn made several metals' volumes over 5% too large in our tests."], "caution": "The crystal's structure or ground state is in some doubt; see the notes after the results.", "structure": {"cell": {"a": 9.162, "b": 3.708, "c": 2.917, "beta": 107.52}, "sites": [["Mn", "2a", 0, 0, 0], ["Pd", "2a", 0.3473, 0, 0.3452], ["Au", "2a", 0.6684, 0, 0.6693]], "relaxed_in": "r²SCAN", "starting_structure": "a calculated one from the Alexandria database"}, "values": {"anisotropy_constant_MJ_per_m3": 1.55, "anisotropy_energy_meV_per_magnetic_atom": 0.46, "easy_axis": "[301]", "hard_axis": "[0.06 0 1]", "direction_is_clear_of_the_k_point_error": true, "orbital_moments_μB": {"spins along [301]": {"Mn": 0.014, "Pd": 0.005, "Au": 0.008}, "spins along b": {"Mn": 0.012, "Pd": 0.004, "Au": 0.008}}}, "ground_state": {"method": "r²SCAN", "program": "dft", "energy_above_hull_meV_per_atom": 28, "magnetic_order": "antiferromagnetic"}, "notes_on_the_results": {"notes": ["Spin–orbit coupling is added to the collinear state by second variation. In r²SCAN the spin moments within atomic spheres are Mn ±4.16, Pd ±0.04 μB.", "The easiest direction is [301]. Spins along b cost 0.46 meV per magnetic atom more, and along [0.06 0 1], the hardest, 1.36. The barrier between the first two is K = 1.55 MJ/m³, to within about 0.06 from the k-points and how they are summed.", "In meV per magnetic atom, the energy along b less that along [301] is made of +0.50 from spin–orbit coupling in second variation with smearing, +0.00 from removing the smearing and −0.04 from the dipolar fields between the atoms (without a sample's shape). Half the change in each element's spin–orbit energy is Mn +0.08, Pd +0.09, Au +0.31. That splits what two elements cause together equally between them, and would add up to the first part if second order were exact.", "Orbital moments are means over a site's atoms, projected on orthogonalised (Löwdin) atomic orbitals, in second variation, and positive where parallel to the atom's spin.", "The dipolar part is summed over the spin density of the run without spin–orbit coupling. It leaves out each atom's field on itself, taking an atom to be all the points that lie nearest to it.", "In its projected form, r²SCAN sees the spin density only along the direction that is being tested, so a tilt of the spins away from that direction has no exchange field.", "The finest k-mesh has 3,600 points. The directions' energies are summed on it by tetrahedra, which have no smearing but converge more slowly with the k-mesh. The density, the spin and orbital moments and the elements' shares have a Gaussian smearing of 0.1 eV. The PAW data and the cutoff, of 528 eV, are the defaults of the DFT code.", "The anisotropy is for 0 K, and includes the dipolar energy. We haven't tested the orbital moments against measurements. The anisotropy belongs to the distorted crystal, and can be quite different in space group I4mm, with which the relaxation began.", "The remaining notes are on the crystal's structure and ground state.", "The crystal's relaxation began in space group I4mm with 3 atoms in the primitive cell, and didn't keep that symmetry.", "The pattern of the opposed spins is in doubt, since the order that was lowest in rougher runs seems to lack a change of structure by which the ground state gained.", "Against the structure on which the magnetic orders were first compared, the lowest one's relaxation strains the crystal by up to 13.5%."]}, "run_times": {"this_property": ["r²SCAN single point (6 atoms, 450 k-points, spin-polarised): 26 s on 4 vCPUs (Intel Xeon).", "NumPy and SciPy, dipolar sum over the spin density: 2 s on 4 vCPUs (Intel Xeon).", "r²SCAN single point with force-theorem magnetic anisotropy, continued from the converged state (6 atoms, 450 k-points, 3,600-point k-mesh for the non-self-consistent bands, spin-polarised): 7.2 min on 4 vCPUs (Intel Xeon).", "Together these used 31 vCPU-minutes."]}}